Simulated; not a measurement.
{"formula": "CsAg3Ca4F12", "space_group": "Im-3", "property": "spin–orbit splittings at the band edges", "method": {"name": "r²SCAN with spin–orbit coupling", "program": "dft", "known_error": "In our tests on 11 semiconductors with no atom heavier than tellurium, r²SCAN's split-off energies were typically 5% under the measured ones (in Carrier and Wei, arXiv:cond-mat/0403409), while its gaps are usually too narrow, and its spin splittings have had only one test against measurement (Sakano et al., arXiv:1205.3005)."}, "notes": ["The bands, and so the gap, were made self-consistent with spin–orbit coupling, with no atom moved.", "The crystal has an inversion, which with time reversal keeps every level twofold, so no band's spins are split.", "The remaining notes are on the crystal's structure and ground state.", "r²SCAN puts Cu's and Ag's filled d levels too high, so such a compound's gap is typically 1 to 2 eV too narrow, and can close."], "structure": {"cell": {"a": 8.625}, "sites": [["Cs", "2a", 0, 0, 0], ["Ag", "6b", 0, 0.5, 0.5], ["Ca", "8c", 0.25, 0.25, 0.25], ["F", "24g", 0, 0.1919, 0.3001]], "relaxed_in": "r²SCAN", "starting_structure": "a calculated one from the Alexandria database"}, "values": {"r²SCAN_gap_without_the_coupling_eV": 2.97, "r²SCAN_gap_with_the_coupling_eV": 2.91, "valence_top_at": "H", "conduction_bottom_at": "Γ", "valence_split_off_energy_eV": 0.04, "valence_spin_splitting_meV": 0, "valence_spin_splitting_coefficient_α_eV_Å": 0, "conduction_spin_splitting_meV": 0, "conduction_spin_splitting_coefficient_α_eV_Å": 0}, "ground_state": {"method": "r²SCAN", "program": "dft", "energy_above_hull_meV_per_atom": 66, "magnetic_order": "none"}, "notes_on_the_results": {"notes": ["Without the coupling, the valence edge at H is a threefold level. With it, the edge there is fourfold, counting spins, and a twofold level lies 40 meV lower, which is the split-off energy.", "Without the coupling, the conduction edge isn't a threefold level that lies clear of the other bands, so it gets no split-off energy."]}, "run_times": {"this_property": ["r²SCAN+SOC single point with band energies (20 atoms, 3×3×3 k-mesh, with a search for the band edges over many further k-points): 18 s on 16 vCPUs (Intel Xeon)."]}}